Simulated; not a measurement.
{"formula": "Rb4Nb2Si8O23", "space_group": "P-1", "property": "band gap under pressure", "method": {"name": "r²SCAN, from cells of slightly less and more volume with the shape and atoms relaxed, at 0 K", "program": "dft", "known_error": "In our tests of r²SCAN on nine mostly stiff crystals without moments, the gap's dE/d ln V was on average 1.0 eV from the measured one and its dE/dP 7 meV per GPa, though a soft crystal's error per GPa can be many times that."}, "notes": ["The remaining notes are on the crystal's structure and ground state.", "In a wide-gap oxide of Ti, V, Nb, Ta, Mo or W, the gap in r²SCAN is typically 0 to 15% below the measured edge of absorption, by our tests."], "caution": "Some of these results are doubtful; see the notes after them.", "structure": {"cell": {"a": 6.919, "b": 7.794, "c": 11.037, "alpha": 76.36, "beta": 89.03, "gamma": 71.54}, "sites": [["Rb", "2i", 0.291, 0.2792, 0.4934], ["Rb", "2i", 0.3147, 0.2225, 0.1475], ["Nb", "2i", 0.2152, 0.7559, 0.6808], ["Si", "2i", 0.0534, 0.3635, 0.7854], ["Si", "2i", 0.1562, 0.7969, 0.9971], ["Si", "2i", 0.1667, 0.8323, 0.368], ["Si", "2i", 0.4995, 0.302, 0.8046], ["O", "1a", 0, 0, 0], ["O", "2i", 0.0243, 0.5712, 0.7124], ["O", "2i", 0.0221, 0.7498, 0.2996], ["O", "2i", 0.0568, 0.0493, 0.3626], ["O", "2i", 0.0711, 0.6412, 0.0869], ["O", "2i", 0.1751, 0.7657, 0.8605], ["O", "2i", 0.2275, 0.7066, 0.5082], ["O", "2i", 0.293, 0.2455, 0.829], ["O", "2i", 0.3734, 0.8975, 0.6484], ["O", "2i", 0.3792, 0.7735, 0.0578], ["O", "2i", 0.3711, 0.821, 0.2881], ["O", "2i", 0.4567, 0.5191, 0.7451]], "relaxed_in": "r²SCAN", "starting_structure": "a measured one from the Crystallography Open Database"}, "values": {"gap_slope_with_pressure_meV_per_GPa": null, "gap_slope_with_log_volume_eV": null, "least_direct_gap_slope_with_log_volume_eV": null, "hydrostatic_bulk_modulus_GPa": null}, "ground_state": {"method": "r²SCAN", "program": "dft", "energy_above_hull_meV_per_atom": 0, "band_gap_eV": 4.49, "magnetic_order": "none"}, "notes_on_the_results": {"notes": ["Under pressure the structure rearranges, with atoms moving by up to 0.14 Å, so the numbers that follow may be far off, and don't count as results. With 2% less and more volume (steps of 0.02 in ln V), and the shape and atoms relaxed, the pressure changes by +0.92 and −0.83 GPa, which is a bulk modulus of 43.6 GPa. Each 1% of volume changes a by 0.15%, b by 0.52% and c by 0.33%, and the angles too. The r²SCAN gap changes by +38 meV when squeezed and by −26 meV when stretched. Those make no single slope. The squeezed side alone gives a dE/d ln V of −1.90 eV and the stretched side −1.32, and neither counts as a result. The least direct gap changes by +39 meV when squeezed and by −26 meV when stretched. Those make no single slope. The squeezed side alone gives a dE/d ln V of −1.93 eV and the stretched side −1.31, and neither counts as a result."]}, "run_times": {"this_property": ["r²SCAN relaxation in a fixed cell, 11 runs (37 atoms, 80 k-points): from 31 s (1 step) to 92 s (7 steps) on 16 vCPUs (AMD EPYC), summing to 13 min.", "r²SCAN single point with band energies, 3 runs (37 atoms, bands at 37 k-points): from 17 s to 18 s (both of those: 18 k-points) on 16 vCPUs (AMD EPYC), summing to 53 s.", "Together these used 3.8 vCPU-hours."]}}